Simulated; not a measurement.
{"formula": "Mg5Cu3", "space_group": "P4/mmm", "property": "relaxed structure and formation energy", "method": {"name": "r²SCAN", "program": "dft", "known_error": "On alloys and other crystals with few anions or none in our tests, it missed measured formation enthalpies by 0.05 eV per atom and volumes by 1.5% on average. Its competing phases and elements may have used any of our builds. Put on one zero, their energies agreed within 0.13 meV per atom in nine of ten, but about one magnetic run in fifty ended in another state."}, "notes": ["A learned potential took the relaxation's first steps, and DFT finished it. No distortion of lower symmetry was looked for, except any that an order of spins or orbitals brings, so the crystal may be unstable against one.", "The hull is built from a list of measured and predicted phases of these elements, in the same method. Most of those were relaxed by a learned potential and then loosely by DFT, which in a few left the potential's cell as it was.", "In our tests the cohesive energies of 22 transition metals missed by 0.4 eV per atom on average, and a compound carries its elements' errors in proportion.", "The states at the Fermi level are averaged over about 0.1 eV.", "A label such as Mg1 counts that element's sites, in the structure's order.", "The formation energy is relative to hcp Mg and fcc Cu.", "Our list of phases has no other structure of this formula, so none was compared."], "values": {"formation_energy_eV_per_atom": -0.051, "energy_above_hull_meV_per_atom": 48, "cohesive_energy_eV_per_atom": 2.58, "band_gap_eV": 0.0, "states_at_fermi_level_per_eV_per_atom": 0.27, "unenhanced_sommerfeld_coefficient_mJ_per_K2_per_mol_of_atoms": 0.63, "density_g_per_cm3": 3.83, "volume_Å3_per_atom": 16.91, "magnetic_order": "none", "dimensions_of_bonding": 3, "is_polar": false, "nearest_neighbours_Å": {"Mg–Cu": 2.7}, "neighbours": {"Mg1": "8 Cu at 2.71 Å and 6 Mg (2 at 3.04 and 4 at 3.16 Å)", "Mg2": "4 Cu at 2.70 Å and 9 Mg (1 at 3.04, 4 at 3.14 and 4 at 3.16 Å)", "Mg3": "4 Cu at 2.70 Å and 9 Mg (1 at 3.02, 4 at 3.14 and 4 at 3.16 Å)", "Cu1": "8 Mg at 2.70 Å and 4 Cu at 3.16 Å", "Cu2": "8 Mg (4 at 2.70 and 4 at 2.71 Å) and 1 Cu at 3.05 Å"}, "lowest_mixture_of_other_formulas": [{"formula": "Mg2Cu", "space_group": "Fddd", "share_of_atoms": 0.875, "formation_energy_eV_per_atom": -0.095, "structure_is_from": "the Materials Project"}, {"formula": "MgCu2", "space_group": "Fd-3m", "share_of_atoms": 0.125, "formation_energy_eV_per_atom": -0.126, "structure_is_from": "the Materials Project"}], "energy_above_that_mixture_meV_per_atom": 48}, "structure": {"cell": {"a": 3.162, "c": 13.526}, "sites": [["Mg", "1a", 0, 0, 0], ["Mg", "2g", 0, 0, 0.225], ["Mg", "2h", 0.5, 0.5, 0.3883], ["Cu", "1b", 0, 0, 0.5], ["Cu", "2h", 0.5, 0.5, 0.1127]], "relaxed_in": "r²SCAN", "before_relaxation": {"source": "a calculated one from the Alexandria database", "space_group": "P4/mmm", "cell": {"a": 3.221, "c": 13.285}, "sites": [["Mg", "1a", 0, 0, 0], ["Mg", "2g", 0, 0, 0.2267], ["Mg", "2h", 0.5, 0.5, 0.3876], ["Cu", "1b", 0, 0, 0.5], ["Cu", "2h", 0.5, 0.5, 0.1139]]}}, "notes_on_the_results": {"notes": ["The relaxed crystal is itself among the listed phases, one from Alexandria.", "No lower state came from starting with parallel spins."]}, "run_times": {"relaxation_and_ground_state": ["The learned potential PET-MAD, first guess at the structure, which DFT may not use (8 atoms): 10 s on 4 vCPUs (AMD EPYC).", "r²SCAN single point, 5 runs (8 atoms): from 8 s (256 k-points, light settings) to 14 s (676 k-points) on 4 vCPUs (AMD EPYC), summing to 57 s.", "r²SCAN relaxation (8 atoms, 288 k-points, 6 steps): 22 s on 4 vCPUs (AMD EPYC).", "r²SCAN relaxation (8 atoms, 676 k-points, 5 steps): 10 s on 16 vCPUs (AMD EPYC).", "r²SCAN single point with band energies (8 atoms, 324 k-points, bands at 175 k-points): 18 s on 4 vCPUs (AMD EPYC).", "Together these used 9.8 vCPU-minutes."]}}